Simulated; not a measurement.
{"material": "amorphous Hf₈₁Ba₁₉ oxide", "nominal_atomic_percent": {"Ba": 6.76, "Hf": 28.83, "O": 64.41}, "how_its_cells_were_made": "The learned potential PET-MAD-S 1.6 cooled 6 melts of about 101 atoms (starting temperature 4100 to 4500 K) at 90 to 99 K/ps, with its pressure corrected to DFT's, to 45% of their starting temperature, and then to 300 K in a few ps. VASP, in r²SCAN+rVV10 without spin, then relaxed each glass's atoms and volume at 0 K. Springs kept the hot anions from pairing. So fast a quench leaves more disorder than a real glass has, and the composition may really crystallise or unmix.", "cell": "Number 2 of 6. One cell's values scatter about the glass's.", "atoms_in_the_cell": {"Ba": 7, "Hf": 29, "O": 65}, "structure": {"method": "A learned potential's quench, last relaxed in r²SCAN+rVV10 by our DFT code.", "cubic_cell_side_angstrom": 11.251, "positions_angstrom": {"Ba": [[5.89, 7.38, 10.46], [5.06, 10.31, 5.5], [3.48, 2.31, 3.58], [0.95, 7.55, 10.42], [1.46, 10.27, 6.4], [6.73, 0.99, 8.92], [9.38, 4.52, 9.01]], "Hf": [[3.55, 8.54, 1.69], [9.64, 6.53, 1.84], [10.93, 1.17, 3.57], [5.28, 4.53, 7.71], [1.64, 4.72, 7.19], [3.64, 5.5, 1.8], [8.85, 9.45, 0.41], [8.37, 10.47, 5.45], [9.9, 4.38, 5.15], [1.02, 1.97, 9.75], [7.02, 5.11, 3.21], [3.49, 1.58, 7.42], [3.31, 7.36, 7.75], [5.57, 10.97, 1.32], [6.59, 3.83, 11.07], [7.02, 2.84, 5.98], [10.64, 7.31, 6.48], [0.58, 3.66, 1.77], [1.34, 11.01, 1.32], [9.42, 1.31, 0.2], [4.65, 6.27, 5.06], [6.73, 8.25, 2.76], [3.37, 3.97, 10.16], [1.51, 6.52, 4.09], [10.64, 9.09, 3.63], [8.95, 9.69, 8.49], [7.52, 1.79, 2.87], [10.64, 1.69, 7.08], [3.54, 10.81, 10.13]], "O": [[3.16, 0.83, 5.65], [0.1, 3.63, 6.77], [9.93, 7.78, 0.25], [3.7, 5.66, 8.99], [5.45, 1.9, 6.85], [10.42, 10.81, 1.0], [9.04, 10.97, 10.09], [1.53, 0.03, 10.5], [10.99, 3.36, 3.74], [4.16, 11.14, 8.25], [10.61, 5.01, 1.0], [4.77, 4.67, 0.35], [2.81, 5.54, 5.64], [7.58, 6.41, 1.78], [1.32, 6.69, 7.68], [0.76, 10.56, 3.34], [9.1, 5.59, 3.68], [2.86, 6.87, 0.63], [1.37, 1.27, 7.83], [6.91, 9.32, 1.01], [2.37, 3.88, 0.69], [5.29, 3.4, 9.5], [5.14, 7.17, 1.71], [5.61, 1.14, 2.78], [3.39, 3.63, 7.36], [5.18, 6.48, 7.14], [5.0, 9.53, 2.81], [0.28, 5.66, 5.42], [4.88, 4.88, 3.33], [10.47, 8.44, 8.13], [5.62, 4.38, 5.69], [7.61, 0.53, 1.21], [6.41, 6.82, 4.24], [11.21, 2.35, 0.2], [7.17, 3.81, 7.74], [7.4, 5.34, 10.32], [8.96, 8.57, 2.48], [3.32, 7.14, 3.45], [9.58, 10.92, 3.89], [9.6, 8.72, 5.39], [8.04, 8.67, 9.89], [7.81, 3.51, 4.22], [7.41, 1.02, 4.93], [8.08, 2.56, 10.58], [5.22, 0.51, 10.78], [3.69, 8.15, 5.98], [9.77, 11.1, 7.06], [1.41, 4.01, 9.22], [0.76, 8.21, 5.07], [7.13, 9.48, 4.33], [4.39, 9.37, 0.04], [1.87, 4.9, 2.89], [3.1, 1.97, 9.7], [6.96, 3.52, 1.83], [9.47, 1.95, 2.21], [1.23, 1.67, 2.35], [3.34, 11.23, 1.39], [10.35, 1.94, 9.07], [9.38, 5.82, 6.66], [7.41, 10.03, 7.25], [0.29, 1.14, 5.39], [9.09, 2.76, 6.29], [1.63, 9.07, 1.27], [0.04, 7.25, 2.84], [3.03, 8.84, 8.97]]}}, "density": {"method": "The volume that VASP's r²SCAN+rVV10 gave after the learned potential's quench.", "known_error": "It was 4% from the measured density (root mean square) in 45 oxide glasses and dense films.", "g_per_cm3": 8.37}, "thermal_conductivity": {"method": "Calculated by the harmonic theory of Allen and Feldman, in r²SCAN+rVV10 without spin, by our plane-wave PAW DFT code. That relaxed the cell's atoms again at its volume, to 0.003 eV/Å, and found its force constants by perturbation theory, at 500 eV and Γ. They were interpolated to 4×4×4 wavevectors, with the long-ranged forces of the Born charges. A mode's diffusivity sums its couplings to the others by the heat flux, and we gave that sum's delta function a Gaussian's standard deviation of 1 meV, which is four spacings of the lower half of the modes. The modes have Bose–Einstein statistics, and the structure is frozen at every temperature. Anharmonicity, the long free paths of sound waves, any electrons' heat and a film's interfaces are left out.", "known_error": "It usually reads low, and it failed its check on films. For about 55 bulk oxide glasses at room temperature, it gave a median 0.8 of the measured value, and 0.65 to 1.1 for eight in ten. About a quarter of those were measured as diffusivities, which we multiplied by our own heat capacities. For 19 oxide and nitride films the median was 0.8 too, but that range was 0.5 to 1.6, and it predicted the changes between one laboratory's films no better than assuming none. In–Zn and In–Ga–Zn oxides read 0.45 to 0.75, and no oxide of Hf or Zr could be checked. Other temperatures are nearly unchecked, and the cold values can be much lower still, as Si₃N₄'s was at 100 K.", "at_300_k_w_per_m_k": 0.686, "along_x_y_and_z_at_300_k_w_per_m_k": [0.691, 0.704, 0.664], "by_temperature_w_per_m_k": {"100 K": 0.359, "150 K": 0.479, "200 K": 0.572, "250 K": 0.639, "300 K": 0.686, "400 K": 0.746, "500 K": 0.778, "600 K": 0.798}}, "dielectric_response": {"method": "Perturbation theory in r²SCAN+rVV10 by our DFT code, on a shifted 2×2×2 mesh, with the ions' part from the harmonic modes at Γ. One soft mode can dominate that part in a cell.", "known_error": "These weren't themselves checked against measurements. In 356 oxide cells both constants were a median 2% above those of a method in VASP, whose static constant erred by about 25% against measured oxides. That one was 1.6 to 1.8 times too high for five of nine films with much La or Zr, and only 0.4 to 0.6 of the four highest measured constants, those of Nb₂O₅, SrTa₂O₆, LaLuO₃ and a bismuth borate.", "electronic_dielectric_constant": 4.03, "static_dielectric_constant": 19.6, "mean_born_charges_e": {"Ba": 2.84, "Hf": 4.8, "O": -2.45}}, "run_times": ["r²SCAN+rVV10 relaxation, perturbation theory with a field and Allen–Feldman sums in our DFT code (101 atoms): 1,010 s on 16 vCPUs (AMD EPYC)."]}